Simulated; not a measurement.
{"formula": "TiCl2", "space_group": "P-3m1", "property": "relaxed structure and ground state", "method": {"name": "vdW-DF3-opt2", "program": "VASP 6.6.1", "in_general": "The crystal is relaxed with density functional theory in VASP, a plane-wave PAW code, using vdW-DF3-opt2, a nonlocal van der Waals functional, with spin. DFT starts from a learned potential's guess (PET-MAD or PET-OMat) where that lies near the starting structure, and from the starting structure too where the guess goes far. A few collinear magnetic orders are tried wherever a moment survives, and the relaxation keeps the starting symmetry unless such an order lowers it. All this is at 0 K, for perfectly ordered crystals, without zero-point energy, spin–orbit coupling or a Hubbard U. VASP gives the energies, forces and stresses, and our own optimiser moves the atoms and the cell, with the stress corrected for the finite cutoff."}, "structure": {"cell": {"a": 3.248, "c": 6.233}, "sites": [["Ti", "1a", 0, 0, 0], ["Cl", "2d", "1/3", "2/3", 0.2561]], "relaxed_in": "vdW-DF3-opt2", "starting_structure": "a calculated one from the Materials Project", "before_relaxation": {"space_group": "P-3m1", "cell": {"a": 3.527, "c": 6.824}, "sites": [["Ti", "1a", 0, 0, 0], ["Cl", "2d", "1/3", "2/3", 0.2195]]}}, "values": {"volume_Å3_per_atom": 18.98, "density_g_per_cm3": 3.46, "formation_energy_eV_per_atom": -1.66, "band_gap_eV": 0.0, "magnetic_order": "none"}, "measured": ["Measured at an unlisted temperature: a = 3.561 Å and c = 5.875 Å (Wyckoff, Crystal Structures, volume 1, 1963; COD 9009121). The relaxed volume is 11.7% smaller. Only the cell is compared, since that entry's coordinates are uncertain."], "notes_on_the_results": {"notes": ["Relaxed TiCl₂: space group P-3m1, 3 atoms in the primitive cell, 18.98 Å³ per atom, 3.46 g/cm³", "Neighbours: Ti has 6 Cl at 2.46 Å and 6 Ti at 3.25 Å [TiCl₆ octahedron, angles 83 to 97°]. Cl has 3 Ti at 2.46 Å.", "The strongest bonds, judged by their lengths, form layers, and the shortest contact between those is Cl–Cl at 3.57 Å.", "DFT ends in this structure both from the starting structure and from a learned potential's guess.", "Formation energy: −1.660 eV per atom, from ω-Ti (space group P6/mmm; vdW-DF3-opt2 puts this form 12 meV per atom lower than hcp Ti) and Cl₂ molecules.", "Magnetism: no moments.", "No state is clearly lower than this one, of those found from five collinear starts. On the structure relaxed from parallel spins, rougher runs with fewer k-points give the states these energies in meV per Ti, by the share of Ti–Ti pairs that are opposed: no moments, 0; 2/3 at 3.25 Å (0.2 μB on Ti), +1.3.", "Band gap (vdW-DF3-opt2): none, so it is a metal. The density of states at the Fermi level, averaged over about 0.1 eV, is 0.76 per eV per atom."]}, "run_times": {"this_calculation": ["VASP, vdW-DF3-opt2 single point, 8 runs (light settings): from 10 s (3 atoms, 288 k-points) to 3.6 min (6 atoms, 144 k-points, spin-polarised) on 16 vCPUs, summing to 7.6 min.", "The learned potential PET-OMat, finite-difference Hessian to precondition DFT's relaxation, 8 runs: from 5 s to 8 s (both of those: 3 atoms) on 4 vCPUs, summing to 53 s.", "VASP, vdW-DF3-opt2 relaxation, 8 runs: from 56 s (3 atoms, 196 k-points, spin-polarised, 3 steps) to 23 min (6 atoms, 1,152 k-points, spin-polarised, 3 steps) on 16 vCPUs (AMD EPYC), summing to 55 min.", "VASP, vdW-DF3-opt2 single point with band energies (3 atoms, 972 k-points, bands at 257 k-points): 40 s on 16 vCPUs (AMD EPYC).", "Together these used 17 vCPU-hours."]}}